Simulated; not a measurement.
{"formula": "BaNbV2O8", "space_group": "C2/m", "property": "magnetic ordering temperature, exchange couplings and magnons", "method": {"name": "r²SCAN linear response, with a classical Monte Carlo", "program": "The DFT code and UppASD 6.0.2"}, "notes": ["These values belong to the calculated collinear order, which may well not be the real one, and another order would have others.", "The spins are turned slightly, with all the electrons free to relax, and the energy is mapped on E = −Σ J e·e over pairs of unit vectors, so a positive J favours parallel spins.", "The response leaves out the U with which the crystal was relaxed.", "The Curie–Weiss temperature is much rougher than an ordering temperature, and can have the wrong sign where couplings compete.", "A coupling's neighbours are the number of such pairs that an atom of its first site has, on average.", "The remaining notes are on the crystal's structure and ground state.", "r²SCAN+U can choose the wrong magnetic order, or give one to a crystal that really has none."], "caution": "Some of these results are doubtful; see the notes after them.", "structure": {"cell": {"a": 8.915, "b": 5.704, "c": 7.628, "beta": 92.72}, "sites": [["Ba", "2a", 0, 0, 0], ["Nb", "2c", 0, 0, 0.5], ["V", "4i", 0.3655, 0, 0.7203], ["O", "4i", 0.2157, 0, 0.5702], ["O", "4i", 0.3112, 0, 0.9251], ["O", "8j", 0.0311, 0.2403, 0.3142]], "relaxed_in": "r²SCAN+U (U = 1 eV on V)", "starting_structure": "a calculated one from the Open Quantum Materials Database"}, "values": {"curie_temperature_K": 94, "mean_field_temperature_K": 310, "curie_weiss_temperature_K": 308, "model_keeps_the_order": true, "magnon_bandwidth_meV": 879, "mean_spins_with_what_they_induce_μB": {"Nb": 0.41, "V": 0.28}, "chief_couplings": [{"pair": "Nb–V", "distance_Å": 3.55, "neighbours": 4, "J_meV": 13.0}, {"pair": "Nb–V", "distance_Å": 3.59, "neighbours": 2, "J_meV": 31.9}, {"pair": "V–V", "distance_Å": 4.22, "neighbours": 1, "J_meV": -4.4}, {"pair": "V–V", "distance_Å": 4.8, "neighbours": 2, "J_meV": 5.7}, {"pair": "V–V", "distance_Å": 4.8, "neighbours": 1, "J_meV": 0.1}, {"pair": "V–V", "distance_Å": 5.29, "neighbours": 4, "J_meV": 0.9}, {"pair": "V–V", "distance_Å": 5.7, "neighbours": 2, "J_meV": -1.7}, {"pair": "Nb–Nb", "distance_Å": 5.7, "neighbours": 2, "J_meV": 3.1}]}, "ground_state": {"method": "r²SCAN+U", "program": "dft", "energy_above_hull_meV_per_atom": 65, "magnetic_order": "ferromagnetic", "kind_of_order_is_decided_in_this_method": false}, "notes_on_the_results": {"notes": ["An oxide or a halide without a gap is often a false metal, whose couplings can be far from the real crystal's.", "In this calculation it is a metal.", "All of one atom's couplings add up to: Nb +105, V +63.9 meV. The model fades them out between 12 and 24 Å, and each sum is of the faded ones, though the chief couplings are given whole.", "In the model this order is stable against every small turn, so no spiral, canting or other order lies lower.", "In one direction its order has next to no stiffness, since its layers or chains are hardly coupled or since couplings cancel, and a lone layer or chain of such spins never quite orders. So the Monte Carlo's figure is only an estimate: the temperature at which the order spreads across the finite sample that was simulated, or across one of its layers. Whether and where the real crystal orders would depend on its anisotropy and on quantum fluctuations, which are left out.", "The magnons are from linear spin-wave theory without anisotropy, and the stiffness D of ħω = Dq² is 152 meV Å², the geometric mean of three principal values that run from 14 to 520. That is an exchange stiffness A of 0.31 pJ/m. But the long waves depend too much on distant couplings for that to be given as a value. The higher magnons would be broadened by the electrons' spin flips. The model holds these small moments at a fixed size, so its magnons may be far off.", "The response is on a k-mesh of 512 points, with a smearing of 0.1 eV.", "Moments this small change their size as they turn, which the model leaves out, so the temperatures may be wrong by a factor of two or more.", "A metal's distant couplings converge slowly. In our test on 142 metals of up to 16 atoms, by the force theorem, a k-mesh 1.5 times as fine, with the couplings faded out by 36 Å, changed the mean-field temperature by a median 1%. It changed those stiffnesses and magnon speeds that we would give as values by a median 3%, and one in ten by over 14%, and it reversed the order's stability against small turns in 9 of the metals.", "The remaining notes are on the crystal's structure and ground state.", "The magnetic order is undecided, since the lowest states are too close to rank with confidence.", "The ground state's Fermi level lies about 0.8 eV above a gap of about 2.5 eV, with 1 electron between them for every 12 atoms.", "The crystal comes out as a metal with its U, which suits insulators: a U favours moments, and an order of charges or orbitals that would open a gap can be missed."]}, "run_times": {"this_property": ["r²SCAN single point (12 atoms, 75 k-points, spin-polarised, light settings): 14 s on 4 vCPUs (AMD EPYC).", "r²SCAN single point with exchange couplings (12 atoms, 512 k-points, spin-polarised): 7.4 min on 8 vCPUs (Intel Xeon).", "UppASD, classical Heisenberg Monte Carlo temperature scan with the model's ground state and spin waves (3 spins and 1,333 couplings per cell, supercells of some thousands of spins): 8.6 min on 2 vCPUs (AMD EPYC).", "Together these used 77 vCPU-minutes."]}}